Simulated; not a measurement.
{"formula": "Ca6N3H2Br", "space_group": "P-3m1", "property": "effective masses", "method": {"name": "r²SCAN without spin–orbit coupling or phonons, as the bare bands' conductivity masses, averaged over each edge's carriers at 300 K", "program": "The DFT code and BoltzTraP2 26.3.1", "known_error": "We have no test on bands as narrow as its holes', whose masses depend strongly on the functional, and whose real carriers often hop as small polarons, while in our tests the electrons' masses of 12 semiconductors were 8% off HSE06's."}, "notes": ["A carrier's mass is the harmonic mean over directions.", "The distance to the next band is the least at one k-point, among the states within 0.1 eV of the edge.", "Values are capped at 50 mₑ. A heavier mass is only rough, and the interpolation's noise can make it far too light.", "The remaining notes are on the crystal's structure and ground state.", "The gap in r²SCAN is typically 20 to 30% too narrow, by our tests."], "structure": {"cell": {"a": 3.611, "c": 18.502}, "sites": [["Ca", "2c", 0, 0, 0.2459], ["Ca", "2d", "1/3", "2/3", 0.0664], ["Ca", "2d", "1/3", "2/3", 0.6212], ["N", "1a", 0, 0, 0], ["N", "2d", "1/3", "2/3", 0.3124], ["H", "2d", "1/3", "2/3", 0.8438], ["Br", "1b", 0, 0, 0.5]], "relaxed_in": "r²SCAN", "starting_structure": "a calculated one, made by putting other elements into a structure from the Materials Project or the Crystallography Open Database and relaxing it with the learned potential PET-OMat"}, "values": {"electron_mass_mₑ": 1.1, "electron_masses_by_direction_mₑ": {"in the ab plane": 0.86, "along c": 2.3}, "electron_density_of_states_mass_mₑ": 2.2, "effective_density_of_conduction_states_at_300_K_per_cm3": 8.3e+19, "conduction_bottom_at": "M", "distance_to_the_next_conduction_band_eV": 0.18, "hole_mass_mₑ": 7.3, "hole_masses_by_direction_mₑ": {"in the ab plane": 4.9, "along c": "over 50"}, "hole_density_of_states_mass_mₑ": 27, "effective_density_of_valence_states_at_300_K_per_cm3": 3.5e+21, "valence_top_at": "M", "distance_to_the_next_valence_band_eV": 0.0}, "ground_state": {"method": "r²SCAN", "program": "dft", "energy_above_hull_meV_per_atom": 6, "magnetic_order": "none"}, "notes_on_the_results": {"notes": ["Holes, whose edge lies at M: 4.88 mₑ in the ab plane and 350 along c, with a harmonic mean of 7.27. Their density-of-states mass, with all bands and valleys, is 27.0 mₑ. At the edge's own wavevector, the next band lies 0.02 eV lower. Among the states within 0.1 eV of the edge, that vertical distance falls to zero."]}, "run_times": {"this_property": ["r²SCAN single point with band energies (12 atoms, 98 k-points, bands at 38 k-points): 15 s on 4 vCPUs (Intel Xeon).", "r²SCAN single point with band energies, 4 runs (12 atoms, 98 k-points): from 6 s (bands at 193 k-points) to 22 s (bands at 320 k-points) on 16 vCPUs (Intel Xeon), summing to 60 s.", "BoltzTraP2, band interpolation and Boltzmann transport (12 atoms, 9 bands, 409 irreducible k-points): 9 s on 4 vCPUs (AMD EPYC).", "Together these used 18 vCPU-minutes."]}}